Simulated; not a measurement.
{"formula": "La2Au4ZnGe3", "space_group": "P-4m2", "property": "relaxed structure and formation energy", "method": {"name": "r²SCAN", "program": "our DFT code", "known_error": "On alloys and other crystals with few anions or none in our tests, it missed measured formation enthalpies by 0.05 eV per atom and volumes by 1.5% on average. Its competing phases and elements may have used any of our builds. Put on one zero, their energies agreed within 0.13 meV per atom in nine of ten, but about one magnetic run in fifty ended in another state."}, "notes": ["A learned potential took the relaxation's first steps, and DFT finished it. No distortion of lower symmetry was looked for, except any that an order of spins or orbitals brings, so the crystal may be unstable against one.", "The values with spin–orbit coupling rest on a further run, with no atom moved. All the others leave it out. In our tests on six compounds, our DFT code and VASP differed by 0.01 eV per atom on average in the coupling's effect on the formation energy.", "The hull is built from a list of measured and predicted phases of these elements, in the same method. Most of those were relaxed by a learned potential and then loosely by DFT, which in a few left the potential's cell as it was.", "In our tests the cohesive energies of 22 transition metals missed by 0.4 eV per atom on average, and a compound carries its elements' errors in proportion.", "The states at the Fermi level are averaged over about 0.1 eV.", "A label such as Au1 counts that element's sites, in the structure's order.", "The formation energy is relative to double hcp La, fcc Au, hcp Zn and diamond Ge.", "Our list of phases has no other structure of this formula, so none was compared."], "structure": {"cell": {"a": 4.42, "c": 10.646}, "sites": [["La", "2g", 0, 0.5, 0.2453], ["Au", "1a", 0, 0, 0], ["Au", "1b", 0.5, 0.5, 0], ["Au", "2g", 0, 0.5, 0.628], ["Zn", "1c", 0.5, 0.5, 0.5], ["Ge", "1d", 0, 0, 0.5], ["Ge", "2g", 0, 0.5, 0.8638]], "relaxed_in": "r²SCAN", "before_relaxation": {"source": "a calculated one from the Alexandria database", "space_group": "P-4m2", "cell": {"a": 4.444, "c": 10.792}, "sites": [["La", "2g", 0, 0.5, 0.2432], ["Au", "1a", 0, 0, 0], ["Au", "1b", 0.5, 0.5, 0], ["Au", "2g", 0, 0.5, 0.6295], ["Zn", "1c", 0.5, 0.5, 0.5], ["Ge", "1d", 0, 0, 0.5], ["Ge", "2g", 0, 0.5, 0.8635]]}}, "values": {"formation_energy_eV_per_atom": -0.674, "energy_above_hull_meV_per_atom": 0, "cohesive_energy_eV_per_atom": 4.14, "band_gap_eV": 0.0, "states_at_fermi_level_per_eV_per_atom": 0.36, "unenhanced_sommerfeld_coefficient_mJ_per_K2_per_mol_of_atoms": 0.85, "density_g_per_cm3": 10.77, "volume_Å3_per_atom": 20.8, "magnetic_order": "none", "formation_energy_with_spin_orbit_eV_per_atom": -0.696, "band_gap_with_spin_orbit_eV": 0.0, "states_at_fermi_level_with_spin_orbit_per_eV_per_atom": 0.36, "dimensions_of_bonding": 3, "is_polar": false, "nearest_neighbours_Å": {"Au–Ge": 2.51, "Au–Zn": 2.6, "La–Ge": 3.33}, "neighbours": {"La": "6 Ge (4 at 3.33 and 2 at 3.50 Å), 8 Au (4 at 3.40 and 4 at 3.42 Å) and 2 Zn at 3.50 Å [1 more Ge at 4.06 Å]", "Au1 and Au2": "4 Ge at 2.64 Å, 4 Au at 3.13 Å and 4 La at 3.42 Å", "Au3": "3 Ge (1 at 2.51 and 2 at 2.60 Å), 2 Zn at 2.60 Å and 4 La at 3.40 Å", "Zn": "4 Au at 2.60 Å, 4 Ge at 3.13 Å and 4 La at 3.50 Å", "Ge1": "4 Au at 2.60 Å, 4 Zn at 3.13 Å and 4 La at 3.50 Å", "Ge2": "5 Au (1 at 2.51 and 4 at 2.64 Å) and 4 La at 3.33 Å"}, "lowest_mixture_of_other_formulas": [{"formula": "La3Au4Ge4", "space_group": "C2/m", "share_of_atoms": 0.55, "formation_energy_eV_per_atom": -0.829, "structure_is_from": "Alexandria"}, {"formula": "LaAu2Ge2", "space_group": "I4/mmm", "share_of_atoms": 0.25, "formation_energy_eV_per_atom": -0.643, "structure_is_by_analogy": true}, {"formula": "AuZn", "space_group": "P2_13", "share_of_atoms": 0.2, "formation_energy_eV_per_atom": -0.232, "structure_is_by_analogy": true}], "energy_above_that_mixture_meV_per_atom": -11}, "notes_on_the_results": {"notes": ["The AuZn in the mixture lies 10 meV per atom below a measured form, which is in space group Pm-3m (COD 1510322).", "The relaxed crystal is itself among the listed phases, one from Alexandria.", "No lower state came from starting with parallel or opposed spins."]}, "run_times": {"relaxation_and_ground_state": ["The learned potential PET-MAD, first guess at the structure, which DFT may not use (10 atoms): 15 s on 4 vCPUs (AMD EPYC).", "Our DFT code, r²SCAN single point, 9 runs: from 10 s (10 atoms, 144 k-points, light settings) to 51 s (20 atoms, 72 k-points, spin-polarised, light settings) on 4 vCPUs (AMD EPYC), summing to 3.7 min.", "Our DFT code, r²SCAN single point, 2 runs (20 atoms, 72 k-points, spin-polarised, light settings): 14 to 25 s each on 16 vCPUs (AMD EPYC).", "Our DFT code, r²SCAN relaxation (10 atoms, 196 k-points, 5 steps): 16 s on 16 vCPUs (AMD EPYC).", "Our DFT code, r²SCAN single point with band energies (10 atoms, 256 k-points, bands at 121 k-points): 13 s on 16 vCPUs (AMD EPYC).", "Our DFT code, r²SCAN single point with density of states (10 atoms, 147 k-points, 1,176-point k-mesh for the density of states): 18 s on 16 vCPUs (AMD EPYC).", "Our DFT code, r²SCAN+SOC single point with density of states (10 atoms, 147 k-points, 1,176-point k-mesh for the density of states): 41 s on 16 vCPUs (AMD EPYC).", "Together these used 50 vCPU-minutes."]}}